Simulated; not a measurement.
{"formula": "(NH4)2C2O4·H2O", "space_group": "P2_12_12", "property": "electric field gradients and quadrupole couplings", "method": {"name": "r²SCAN+rVV10", "program": "dft", "known_error": "In our tests on 74 crystals, 83 quadrupole couplings of various elements lay typically 10% from the measured ones, and within 25% four times in five, though small ones can be far off."}, "notes": ["The gradients are for atoms at rest. Vzz is the tensor's principal value of largest size. A coupling is the size of eQVzz/h, for the isotope's tabulated quadrupole moment Q (Stone, IAEA, INDC(NDS)-0833, 2021). A site's number counts its element's sites in the structure's order.", "Our tests had no ²H, and no ¹⁴N in a molecule. Where water or a CH₃, NH₃ or NH₄ group turns, a measured coupling is an average, and can be far smaller.", "The remaining notes are on the crystal's structure and ground state.", "In a crystal of molecules, the gap in r²SCAN+rVV10 was typically 35 to 45% narrower than by G₀W₀ in our tests."], "caution": "Some of these results are doubtful; see the notes after them.", "values": {"sites": {"C": {"Vzz_1e21_V_per_m2": 3.77, "asymmetry": 0.24}, "H1": {"Vzz_1e21_V_per_m2": 2.57, "asymmetry": 0.01, "isotope": "2H", "quadrupole_coupling_size_MHz": 0.177, "highest_NQR_line_MHz": 0.133}, "H2": {"Vzz_1e21_V_per_m2": 2.59, "asymmetry": 0.01, "isotope": "2H", "quadrupole_coupling_size_MHz": 0.179, "highest_NQR_line_MHz": 0.134}, "H3": {"Vzz_1e21_V_per_m2": 3.19, "asymmetry": 0.09, "isotope": "2H", "quadrupole_coupling_size_MHz": 0.221, "highest_NQR_line_MHz": 0.171}, "H4": {"Vzz_1e21_V_per_m2": 2.59, "asymmetry": 0.01, "isotope": "2H", "quadrupole_coupling_size_MHz": 0.179, "highest_NQR_line_MHz": 0.135}, "H5": {"Vzz_1e21_V_per_m2": 2.56, "asymmetry": 0.01, "isotope": "2H", "quadrupole_coupling_size_MHz": 0.177, "highest_NQR_line_MHz": 0.133}, "O1": {"Vzz_1e21_V_per_m2": -11.6, "asymmetry": 0.98, "isotope": "17O", "quadrupole_coupling_size_MHz": 7.18, "highest_NQR_line_MHz": 1.91}, "O2": {"Vzz_1e21_V_per_m2": -12.8, "asymmetry": 0.48, "isotope": "17O", "quadrupole_coupling_size_MHz": 7.93, "highest_NQR_line_MHz": 2.28}, "O3": {"Vzz_1e21_V_per_m2": -12.5, "asymmetry": 0.48, "isotope": "17O", "quadrupole_coupling_size_MHz": 7.71, "highest_NQR_line_MHz": 2.22}, "N": {"Vzz_1e21_V_per_m2": 0.122, "asymmetry": 0.54, "Vzz_axis": "at 13° to the line to its nearest atom, an H", "isotope": "14N", "quadrupole_coupling_size_MHz": 0.06, "highest_NQR_line_MHz": 0.053}}}, "structure": {"cell": {"a": 7.959, "b": 10.313, "c": 3.614}, "sites": [["C", "4c", 0.0939, 0.478, 0.4308], ["H", "4c", 0.0161, 0.7348, 0.761], ["H", "4c", 0.0597, 0.8561, 0.0718], ["H", "4c", 0.0982, 0.02, 0.4806], ["H", "4c", 0.1458, 0.706, 0.1128], ["H", "4c", 0.2066, 0.8064, 0.7661], ["O", "2a", 0, 0, 0.3245], ["O", "4c", 0.1233, 0.3608, 0.5013], ["O", "4c", 0.2028, 0.5623, 0.3571], ["N", "4c", 0.1064, 0.7769, 0.9291]], "relaxed_in": "r²SCAN+rVV10", "starting_structure": "a measured one from the Crystallography Open Database"}, "ground_state": {"method": "r²SCAN+rVV10", "program": "dft", "energy_above_hull_meV_per_atom": 25, "magnetic_order": "none"}, "notes_on_the_results": {"notes": ["By Löwdin's projections, N's p orbital along the axis of Vzz holds 1.42 electrons, and the two across it 1.42 each on average. These counts move charge from anions to cations, so they compare only between sites with like neighbours, and to about 0.03 electron. In our tests an imbalance of under 0.2 electron followed the gradient poorly.", "Where the asymmetry is near 1, Vzz's sign and axis say little.", "The remaining notes are on the crystal's structure and ground state.", "Its volume ends 6% smaller than in the measured structure from which it began. The calculation leaves out thermal and zero-point expansion."]}, "run_times": {"this_property": ["r²SCAN+rVV10 single point with electric field gradients (38 atoms, 120 k-points): 10 s on 16 vCPUs (AMD EPYC).", "r²SCAN+rVV10 single point (38 atoms, 120 k-points): 15 s on 16 vCPUs (AMD EPYC).", "Together these used 6.7 vCPU-minutes."]}}